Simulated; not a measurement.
{"formula": "GeS2", "space_group": "I4_1/acd", "property": "point defect", "of": {"defect": "Cr on Ge's site"}, "method": {"name": "HSE06 supercell at one k-point, with the atoms held where r²SCAN+rVV10 left them after a search in PBEsol, and corrected for its size", "program": "VASP 6.6.1, with our DFT code for the band gap and the permittivities, and pydefect 0.10.1 for the correction", "known_error": "Twelve levels of V to Ni in five semiconductors, none an oxide or halide, lay 0.2 eV too near the valence band on average and up to 0.75."}, "notes": ["Charges from +2 to −2 were calculated, in a supercell of 48 atoms whose images lie 11.0 Å apart. There, at one mean-value k-point, away from Γ, VASP relaxed 27 defect structures with PBEsol, and then, with r²SCAN+rVV10, the best at each charge that the defect held. A relaxation stops, often at its first step in the second functional, once it is predicted to gain under 4 meV more in the first or 8 meV in the second, and that gain is counted. One that runs out of steps may have up to 50 meV left. The size correction (after Kumagai and Oba) uses a static permittivity of 6.4 to 6.8 by axis.", "VASP then ran HSE06 on five of the defect's structures and on the perfect cell, with the atoms held. Those are the states that were stable in r²SCAN or might become so, with any other spin that lay lowest in PBEsol but that neither of the two could hold, and the hybrid hasn't tested any other charge. The valence-band top is the perfect cell's highest level, moved by r²SCAN's step from its k-point to the true top, and the gap of 3.4 eV is HSE06's by our DFT code.", "Only the nearest neighbours are listed, so longer bonds may be left out.", "The remaining notes are on the crystal's structure and ground state.", "The gap in r²SCAN+rVV10 is typically 20 to 30% too narrow, by our tests."], "caution": "Some of these results are doubtful; see the notes after them.", "structure": {"origin_choice": 2, "cell": {"a": 11.046, "c": 18.837}, "sites": [["Ge", "32g", 0.0943, 0.1247, 0.3109], ["S", "16d", 0, 0.25, 0.0137], ["S", "16e", 0.2125, 0, 0.25], ["S", "32g", 0.0307, 0.0136, 0.8759]], "relaxed_in": "r²SCAN+rVV10", "starting_structure": "a calculated one from the Materials Project"}, "values": {"host_band_gap_eV": 3.36, "stable_charges": [1, 0, -1, -2], "transition_levels": [{"charges": "+1/0", "above_valence_band_eV": 0.16, "below_conduction_band_eV": 3.2}, {"charges": "0/-1", "above_valence_band_eV": 1.75, "below_conduction_band_eV": 1.61}, {"charges": "-1/-2", "above_valence_band_eV": 3.17, "below_conduction_band_eV": 0.18}]}, "ground_state": {"method": "r²SCAN+rVV10", "program": "our DFT code", "energy_above_hull_meV_per_atom": 0, "magnetic_order": "none"}, "notes_on_the_results": {"notes": ["As the Fermi level rises through the gap, the defect's charge goes from +1 to 0, then −1, then −2. (+1/0) lies 0.16 eV above the valence-band top and 3.20 eV below the conduction-band bottom. (0/−1) lies 1.75 eV above the valence-band top and 1.61 eV below the conduction-band bottom. (−1/−2) lies 3.17 eV above the valence-band top and 0.18 eV below the conduction-band bottom.", "Counting from the valence-band top, the study from r²SCAN+rVV10's energies, in the same gap, has (+1/0) at 0.58 eV; (0/−1) at 2.04 eV; (−1/−2) at 3.32 eV.", "At a charge of +1, with one unpaired electron and 69% of the atoms' spin on one Cr, it has 4 S at 2.13 Å, where Ge had 4 S at 2.22 Å. At a charge of 0, with two unpaired electrons and 86% of the atoms' spin on one Cr, it has 4 S at 2.17 to 2.19 Å, where Ge had 4 S at 2.22 Å. At a charge of −1, with three unpaired electrons and 90% of the atoms' spin on one Cr, it has 4 S at 2.25 to 2.31 Å, where Ge had 4 S at 2.22 Å. At a charge of −2, with four unpaired electrons and 92% of the atoms' spin on one Cr, it has 4 S at 2.30 to 2.34 Å, where Ge had 4 S at 2.22 Å.", "Where Cr has a partly filled d or f shell, its levels are less sure, since its structures and spins come from semilocal functionals, and a hybrid too can misplace such a shell. That near the conduction-band bottom, and at so high a charge, (−1/−2) may not lie in the gap at all, given the error of the correction for the cell's size.", "HSE06 often makes so wide a gap too narrow, by a few tenths of an eV or, in the widest, by over 2 eV, so levels may lie further from one edge or both than is given, and one just inside the true gap may be missed.", "Another form of this crystal is 2 meV per atom lower, so this one may be unstable to a distortion that this supercell can't hold."]}, "run_times": {"this_property": ["Our DFT code, r²SCAN single point (48 atoms, 2×2×2 k-mesh): 22 s on 4 vCPUs (AMD EPYC).", "Our DFT code, r²SCAN single point (48 atoms, 32 k-points): 20 s on 16 vCPUs (AMD EPYC).", "Our DFT code, r²SCAN single point with band energies, 4 runs (48 atoms): from 15 s (16 k-points, bands at 4 k-points) to 40 s (2×2×2 k-mesh, bands at 31 k-points) on 16 vCPUs (AMD EPYC), summing to 99 s.", "Our DFT code, HSE06 single point with band energies (48 atoms, 9 k-points, bands at 2 k-points): 3.8 min on 32 vCPUs (AMD EPYC).", "Our DFT code, r²SCAN DFPT Γ-point phonons, permittivity and Born charges with their ground state (48 atoms, 16 k-points, further k-points of its own for the field's response): 4.5 min on 16 vCPUs (AMD EPYC).", "pydefect, finite-size charge corrections, 28 runs: 2 to 3 s each on 4 vCPUs, summing to 75 s.", "Its runs, timed or not, include those on the perfect crystal, and the semilocal search for the defect's structures."]}}